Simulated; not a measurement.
{"formula": "K2PbCdCl6", "space_group": "P4mm", "property": "effective masses", "method": {"name": "r²SCAN+rVV10 without spin–orbit coupling or phonons, as the bare bands' conductivity masses, averaged over each edge's carriers at 300 K", "program": "The DFT code and BoltzTraP2 26.3.1", "known_error": "Without spin–orbit coupling, masses in compounds of Tl, Pb, Bi, Po or At can be far off, and in our tests on two lead chalcogenides were about four times the measured ones or more."}, "notes": ["A carrier's mass is the harmonic mean over directions.", "The distance to the next band is the least at one k-point, among the states within 0.1 eV of the edge.", "Spin–orbit coupling on its heavy atoms can change the masses markedly.", "The remaining notes are on the crystal's structure and ground state.", "Without spin–orbit coupling, the gap in r²SCAN+rVV10 of a halide of Tl or Pb is typically about 10% too narrow.", "With spin–orbit coupling a gap in r²SCAN+rVV10 is usually too narrow, so it needn't be nearer the real one than the gap without."], "values": {"electron_mass_mₑ": 0.43, "electron_masses_by_direction_mₑ": {"in the ab plane": 0.32, "along c": 1.6}, "electron_density_of_states_mass_mₑ": 0.86, "effective_density_of_conduction_states_at_300_K_per_cm3": 2e+19, "conduction_bottom_at": "X", "distance_to_the_next_conduction_band_eV": 1.91, "hole_mass_mₑ": 0.54, "hole_masses_by_direction_mₑ": {"in the ab plane": 0.8, "along c": 0.33}, "hole_density_of_states_mass_mₑ": 0.57, "effective_density_of_valence_states_at_300_K_per_cm3": 1.1e+19, "valence_top_at": "A", "distance_to_the_next_valence_band_eV": 1.2}, "structure": {"cell": {"a": 7.513, "c": 5.637}, "sites": [["K", "2c", 0.5, 0, 0], ["Pb", "1a", 0, 0, 0.4109], ["Cd", "1b", 0.5, 0.5, 0.4219], ["Cl", "1a", 0, 0, 0.9057], ["Cl", "1b", 0.5, 0.5, 0.868], ["Cl", "4d", 0.2619, 0.2619, 0.3373]], "relaxed_in": "r²SCAN+rVV10", "starting_structure": "a calculated one from the Alexandria database"}, "ground_state": {"method": "r²SCAN+rVV10", "program": "dft", "energy_above_hull_meV_per_atom": 103, "magnetic_order": "none"}, "run_times": {"this_property": ["r²SCAN+rVV10 single point with band energies (10 atoms, 36 k-points, bands at 27 k-points): 8 s on 4 vCPUs (AMD EPYC).", "r²SCAN+rVV10 single point with band energies, 5 runs (10 atoms, 36 k-points): from 12 s (bands at 220 k-points) to 26 s (bands at 320 k-points) on 16 vCPUs (Intel Xeon), summing to 91 s.", "BoltzTraP2, band interpolation and Boltzmann transport (10 atoms, 2 bands, 522 irreducible k-points): 10 s on 4 vCPUs (AMD EPYC).", "Together these used 25 vCPU-minutes."]}}